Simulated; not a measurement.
{"series": "Films of CuBe (space group Pm-3m) with diffuse faces", "what_changes": "the face and the current's direction", "about": "These values are gathered from the members' own records, and the series may have further members that aren't given here. A pair of members is compared in the methods that have both. The methods disagree on it if two put it in opposite orders, each by more than any stated margin, and it's otherwise too close to tell if one is within that margin. Signs are counted likewise. A percentage is null where the mean size is within the margin. Agreement between methods doesn't show that they're right.", "quantities": [{"quantity": "the resistivity at 10 nm and 295 K, in µΩ cm", "methods_and_checks": ["Plane-wave PAW DFT, on perfect crystals, each at its functional's own 0 K lattice. Each film or square line is a flawless single crystal at 295 K, with the bulk's bands, and with walls that are assumed to scatter every electron diffusely. Grain boundaries, liners, surface states and confinement are left out, so the narrowest widths only show that model's limit. It's solved in the relaxation-time approximation, in which each state takes the transport time of the nearest patch of the Fermi surface in the bulk's full Boltzmann solution for scattering by phonons. A mean is over 192 evenly spread orientations, as for long grains in series. This model passed its lab check on elemental metals' films. With diffuse faces the main method differed from 16 measured rises in resistivity of thin single-crystal films, of 6 elemental metals and nearly all from one laboratory, by 39% on average (12 too low), where our limit for passing is 50%, and gave about half of the one magnet's. It differed from 12 less certain values by a factor of 1.5 on average. An earlier study of this model missed a stricter limit on more films. Lines are unchecked. No compound has a firm check. The indices count a conventional cell whose a, b and c are 2.67, 2.67 and 2.67 Å."], "members": [{"member": "(001), with the current along [100]", "r²SCAN": 6.54, "PBEsol": 6.7, "RPBE": 7.2}, {"member": "(001), with the current at right angles to [100]", "r²SCAN": 6.54, "PBEsol": 6.7, "RPBE": 7.2}, {"member": "(110), with the current along [001]", "r²SCAN": 5.96, "PBEsol": 6.14, "RPBE": 6.6}, {"member": "(110), with the current at right angles to [001]", "r²SCAN": 6.88, "PBEsol": 7.0, "RPBE": 7.59}, {"member": "(111), with the current along [10-1]", "r²SCAN": 7.44, "PBEsol": 7.55, "RPBE": 8.15}, {"member": "(111), with the current at right angles to [10-1]", "r²SCAN": 7.44, "PBEsol": 7.55, "RPBE": 8.15}], "agreement": {"margin": 0.07, "all methods": {"on_each_member's_sign": {"agree": 6, "disagree": 0}, "on_each_pair's_order": {"agree": 13, "disagree": 0, "too_close_to_tell": 2}}, "PBEsol against r²SCAN": {"on_each_member's_sign": {"agree": 6, "disagree": 0}, "on_each_pair's_order": {"agree": 13, "disagree": 0, "too_close_to_tell": 2}, "mean_difference": 0.14, "mean_absolute_difference_as_percent_of_the_mean_size": 2.1, "mean_absolute_difference_in_changes_between_members_as_percent_of_their_mean_size": 5.2}, "RPBE against r²SCAN": {"on_each_member's_sign": {"agree": 6, "disagree": 0}, "on_each_pair's_order": {"agree": 13, "disagree": 0, "too_close_to_tell": 2}, "mean_difference": 0.682, "mean_absolute_difference_as_percent_of_the_mean_size": 10.0, "mean_absolute_difference_in_changes_between_members_as_percent_of_their_mean_size": 5.3}}}]}